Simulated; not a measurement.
{"formula": "BaZrO3", "space_group": "Pm-3m", "property": "point defect", "of": {"defect": "Nb on Zr's site"}, "method": {"name": "HSE06 supercell at one k-point, with the atoms held where r²SCAN left them after a search in PBEsol, and corrected for its size", "program": "VASP 6.6.1, with our DFT code for the band gap and the permittivities, and pydefect 0.10.1 for the correction", "known_error": "Twenty donors' levels were 0.13 eV from measured ones on average, but the eight deeper than 0.1 eV were 0.3 off and the worst 1.2."}, "notes": ["Where Nb has a partly filled d or f shell, its levels are less sure, since its structures and spins are r²SCAN's, and a hybrid too can misplace such a shell.", "Each charge's spin was chosen in PBEsol, at a k-point that splits degenerate levels, so a higher one may be the true one. Only the nearest neighbours are listed, so longer bonds may be left out.", "The remaining notes are on the crystal's structure and ground state.", "The gap in r²SCAN is typically 20 to 30% too narrow, by our tests."], "caution": "Some of these results are doubtful; see the notes after them.", "structure": {"cell": {"a": 4.205}, "sites": [["Ba", "1a", 0, 0, 0], ["Zr", "1b", 0.5, 0.5, 0.5], ["O", "3c", 0, 0.5, 0.5]], "relaxed_in": "r²SCAN", "starting_structure": "a measured one from the Crystallography Open Database"}, "values": {"host_band_gap_eV": 4.69, "stable_charges": [1, 0, -1], "transition_levels": [{"charges": "+1/0", "above_valence_band_eV": 3.89, "below_conduction_band_eV": 0.8}, {"charges": "0/-1", "above_valence_band_eV": 4.32, "below_conduction_band_eV": 0.37}]}, "ground_state": {"method": "r²SCAN", "program": "our DFT code", "energy_above_hull_meV_per_atom": 0, "magnetic_order": "none"}, "notes_on_the_results": {"notes": ["Charges from +1 to −3 were calculated, in a supercell of 60 atoms whose images lie 10.3 Å apart. There, at one mean-value k-point, away from Γ, VASP relaxed 16 defect structures with PBEsol, and then, with r²SCAN, the best at each charge that the defect held. A relaxation stops, often at its first step in the second functional, once it is predicted to gain under 4 meV more in the first or 8 meV in the second, and that gain is counted. One that runs out of steps may have up to 50 meV left. The size correction (after Kumagai and Oba) uses a static permittivity of 54.", "VASP then ran HSE06 on five of the defect's structures and on the perfect cell, with the atoms held. Those are the states that were stable in r²SCAN or might become so, and the hybrid hasn't tested any other charge. The valence-band top is the perfect cell's highest level, moved by r²SCAN's step from its k-point to the true top, and the gap of 4.7 eV is HSE06's by our DFT code.", "As the Fermi level rises through the gap, the defect's charge goes from +1 to 0, then −1. (+1/0) lies 3.89 eV above the valence-band top and 0.80 eV below the conduction-band bottom. (0/−1) lies 4.32 eV above the valence-band top and 0.37 eV below the conduction-band bottom.", "Counting from the valence-band top, the study from r²SCAN's energies, in the same gap, has (+1/0) at 3.72 eV; (0/−2) unsettled at 4.60 eV. That study's energy at a charge of 0 isn't plain r²SCAN's, whose self-interaction tends to spread a carrier. The trapped electron's energy is taken from its orbital, as calculated in the same structure without that carrier.", "At a charge of +1, it has 6 O at 2.03 Å, where Zr had 6 O at 2.10 Å. At a charge of 0, with one unpaired electron and 84% of the atoms' spin on one Nb, it has 6 O at 2.03 to 2.11 Å, where Zr had 6 O at 2.10 Å. At a charge of −1, with two unpaired electrons and 83% of the atoms' spin on one Nb, it has 6 O at 2.11 to 2.15 Å, where Zr had 6 O at 2.10 Å.", "With self-interaction taken out, the study in r²SCAN traps an electron 0.97 eV from the conduction-band bottom, at a charge of 0. Methods can differ by half an eV or more on such a carrier, even on one structure.", "HSE06 often makes so wide a gap too narrow, by a few tenths of an eV or, in the widest, by over 2 eV, so levels may lie further from one edge or both than is given, and one just inside the true gap may be missed."]}, "run_times": {"this_property": ["Our DFT code, r²SCAN single point (5 atoms, 128 k-points): 2 s on 4 vCPUs (AMD EPYC).", "Our DFT code, HSE06 single point with band energies (5 atoms, 5×5×5 k-mesh, bands at 1 k-point): 8 s on 16 vCPUs (AMD EPYC).", "Our DFT code, r²SCAN single point with band energies (5 atoms, 256 k-points, bands at 4 k-points): 4 s on 4 vCPUs (AMD EPYC).", "Our DFT code, r²SCAN DFPT Γ-point phonons, permittivity and Born charges with their ground state (5 atoms, 128 k-points, 128-point k-mesh for the density and further k-points of its own for the field's response): 17 s on 4 vCPUs (AMD EPYC).", "pydefect, finite-size charge corrections, 26 runs: 2 to 3 s each on 4 vCPUs (AMD EPYC), summing to 57 s.", "Its runs, timed or not, include those on the perfect crystal, and the semilocal search for the defect's structures."]}}